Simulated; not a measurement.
{"formula": "AlPO4", "space_group": "P2/c", "property": "relaxed structure and formation energy", "method": {"name": "r²SCAN", "program": "dft", "known_error": "On oxides and halides in our tests, it missed measured formation enthalpies by 0.07 eV per atom and volumes by 1% on average. Its competing phases and elements may have used one too. Put on one zero, their energies agreed within 0.13 meV per atom in nine of ten, but about one magnetic run in fifty ended in another state."}, "notes": ["A learned potential took the relaxation's first steps, and DFT finished it. No distortion of lower symmetry was looked for, except any that an order of spins or orbitals brings, so the crystal may be unstable against one.", "The hull is built from a list of measured and predicted phases of these elements, in the same method. Most of those were relaxed by a learned potential and then loosely by DFT, which in a few left the potential's cell as it was.", "A label such as Al1 counts that element's sites, in the structure's order.", "The formation energy is relative to fcc Al, black P (measured enthalpies usually start from red P or else from white P, which lies higher) and O₂ molecules.", "The gap in r²SCAN is typically 20 to 30% too narrow, by our tests."], "structure": {"cell": {"a": 10.88, "b": 4.872, "c": 8.74, "beta": 90.26}, "sites": [["Al", "2e", 0, 0.0372, 0.25], ["Al", "4g", 0.3342, 0.2446, 0.9844], ["P", "2f", 0.5, 0.4623, 0.25], ["P", "4g", 0.1668, 0.2605, 0.5154], ["O", "4g", 0.0689, 0.2374, 0.3904], ["O", "4g", 0.1145, 0.1649, 0.6683], ["O", "4g", 0.205, 0.4395, 0.0307], ["O", "4g", 0.2809, 0.0916, 0.4731], ["O", "4g", 0.3977, 0.3546, 0.8127], ["O", "4g", 0.4473, 0.2777, 0.1247]], "relaxed_in": "r²SCAN", "before_relaxation": {"source": "a measured one from the Crystallography Open Database", "space_group": "P2/c", "cell": {"a": 10.86, "b": 4.859, "c": 8.744, "beta": 90.13}, "sites": [["Al", "2e", 0, 0.029, 0.25], ["Al", "4g", 0.3334, 0.2403, 0.9838], ["P", "2f", 0.5, 0.458, 0.25], ["P", "4g", 0.1665, 0.2591, 0.5126], ["O", "4g", 0.0676, 0.25, 0.3863], ["O", "4g", 0.1132, 0.162, 0.6659], ["O", "4g", 0.2059, 0.437, 0.029], ["O", "4g", 0.284, 0.094, 0.475], ["O", "4g", 0.4006, 0.346, 0.8144], ["O", "4g", 0.4441, 0.289, 0.1256]]}}, "values": {"formation_energy_eV_per_atom": -2.858, "energy_above_hull_meV_per_atom": 0, "cohesive_energy_eV_per_atom": 5.91, "band_gap_eV": 6.53, "gap_is_direct": false, "least_direct_gap_eV": 6.58, "density_g_per_cm3": 2.62, "volume_Å3_per_atom": 12.87, "magnetic_order": "none", "dimensions_of_bonding": 3, "is_polar": false, "nearest_neighbours_Å": {"P–O": 1.53, "Al–O": 1.74}, "neighbours": {"Al1 and Al2": "4 O at 1.74 to 1.75 Å [AlO₄ tetrahedron, angles 105 to 112°]", "P1 and P2": "4 O at 1.53 to 1.54 Å", "O1, O2, O3, O4, O5 and O6": "1 P at 1.53 to 1.54 Å and 1 Al at 1.74 to 1.75 Å (P–O–Al 136 to 148°)"}, "lowest_mixture_of_other_formulas": [{"formula": "AlP3O9", "space_group": "P2_1/c", "share_of_atoms": 0.542, "formation_energy_eV_per_atom": -2.554, "structure_is_from": "the Materials Project"}, {"formula": "Al3O3(PO4)", "space_group": "R3m", "share_of_atoms": 0.458, "formation_energy_eV_per_atom": -3.046, "structure_is_by_analogy": true}], "energy_above_that_mixture_meV_per_atom": -78}, "measured": ["Measured at 300 K: a = 10.860 Å, b = 4.859 Å, c = 8.744 Å and β = 90.13° (Kanzaki and Xue, Inorganic Chemistry, 2012; COD 4329330). The relaxed volume is 0.4% larger. In the measured cell, the relaxed fractional coordinates put every atom within 0.08 Å of its measured place.", "Measured on AlPO4 (berlinite, P3121): density 2.62 g/cm³ (calculated from X-ray cell).", "Measured on AlPO4 (trigonal, P3121): density 2.56 g/cm³ (single crystal, 298 K).", "Measured on AlPO4 (hexagonal, P3121): formation enthalpy -1734 kJ/mol (298.15 K).", "Measured on AlPO4 (phase not stated): formation enthalpy -1733.8 kJ/mol (single crystal, 298 K).", "Measured on AlPO4 (phase not stated): optical gap 8.1 eV.", "Measured: volume 12.82 Å³/atom (300 K, diffraction)."], "notes_on_the_results": {"notes": ["Through its 4 O, each Al shares corners with 4 P. Through its 4 O, each P shares corners with 4 Al.", "Another structure of this formula, a measured one (COD 9010367) in space group P3_121, lies 2 meV per atom below the crystal, which counts as a tie, and has nearly the same volume.", "The relaxed crystal is itself among the listed phases, one from the Materials Project, and the Materials Project or the COD lists a sample in its space group.", "No moments survive from a start with parallel spins.", "The band gap is indirect, from the zone-boundary point k = (0, 0.5, 0) to Γ. The least direct gap lies at Γ. Here k is in the reciprocal axes of the conventional cell."]}, "run_times": {"relaxation_and_ground_state": ["The learned potential PET-MAD, first guess at the structure, which DFT may not use (36 atoms): 21 s on 4 vCPUs (AMD EPYC).", "r²SCAN single point, 2 runs (36 atoms): 11 s (24 k-points, spin-polarised) and 13 s (96 k-points) on 16 vCPUs (AMD EPYC).", "r²SCAN relaxation (36 atoms, 24 k-points, 5 steps): 11 s on 16 vCPUs (AMD EPYC).", "r²SCAN single point with band energies, 3 runs (36 atoms, 24 k-points): from 5 s (bands at 9 k-points) to 13 s (bands at 72 k-points) on 16 vCPUs (AMD EPYC), summing to 26 s.", "Together these used 18 vCPU-minutes."]}}